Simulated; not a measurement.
{"formula": "RbNp2Br7", "space_group": "Cmmm", "property": "refractive index and optical absorption", "method": {"name": "r²SCAN+rVV10 by independent particles, moved to HSE06's gap, without excitons, local fields, phonons or spin–orbit coupling", "program": "dft", "known_error": "We have no test on magnets, and in our tests on 54 other crystals with direct gaps over 1.2 eV, it missed the refractive index measured below the gap by 3% on average."}, "notes": ["Spin–orbit coupling, which is left out, splits a partly filled f shell, and may change the gap and this spectrum markedly.", "The onsets share the error of HSE06's gap. We have no test on such magnets, and in our tests on four magnetic dioxides of actinides HSE06 missed the measured gap by 0.3 eV on average.", "The remaining notes are on the crystal's structure and ground state.", "A partly filled 5f shell has several states in r²SCAN, and a calculation can end in one that is up to 0.1 eV per atom above the lowest, with another gap and another ranking of the magnetic orders. An order of the 5f electrons can distort a crystal far more here than it really does: in our tests it strained a cubic one by 3.5%.", "The ground state's moments on neptunium are the spins alone, without the orbital moments that spin–orbit coupling brings. The real moments on neptunium, and their order, may be quite different, or they may vanish.", "r²SCAN puts the filled 5f levels of neptunium too high and the empty ones too low, so the real gap may be much wider than r²SCAN's, as it was by 1.5 to 2 eV in our tests of three dioxides.", "r²SCAN+rVV10 can choose the wrong magnetic order, or give one to a crystal that really has none."], "caution": "Some of these results are doubtful; see the notes after them.", "values": {"refractive_index_at_long_wavelengths": 1.83, "electronic_permittivity": 3.37, "refractive_index_at_589_nm": 1.88, "refractive_index_at_589_nm_by_polarisation": {"along a": 1.88, "along b": 1.87, "along c": 1.88}, "birefringence_at_long_wavelengths": 0.004, "birefringence_at_589_nm": 0.01, "abbe_number": 26, "onset_of_direct_absorption_at_1_per_μm_eV": 3.48, "onset_above_band_gap_eV": 0.07, "onset_of_direct_absorption_at_10_per_μm_eV": 4.51, "direct_absorption_at_589_nm_per_μm": 0, "efficiency_of_an_ideal_solar_cell_0.5_μm_thick_by_direct_absorption_percent": 1.3}, "structure": {"cell": {"a": 9.101, "b": 14.059, "c": 11.306}, "sites": [["Rb", "2a", 0, 0, 0], ["Rb", "2d", 0, 0, 0.5], ["Np", "8n", 0, 0.3042, 0.2503], ["Br", "4i", 0, 0.3417, 0], ["Br", "4j", 0, 0.252, 0.5], ["Br", "4l", 0, 0.5, 0.3416], ["Br", "16r", 0.1892, 0.1318, 0.2268]], "relaxed_in": "r²SCAN+rVV10", "starting_structure": "a calculated one from the Alexandria database"}, "ground_state": {"method": "r²SCAN+rVV10", "program": "dft", "energy_above_hull_meV_per_atom": 70, "magnetic_order": "ferromagnetic", "kind_of_order_is_decided_in_this_method": false}, "notes_on_the_results": {"notes": ["Every transition is moved up by 1.71 eV, which makes the least direct gap 3.42 eV, as in HSE06. That is also its band gap, to within 0.02 eV.", "The transition across r²SCAN+rVV10's least direct gap, at Γ, is weak: its Kane energy 2|p|²/m is 0.03 eV, as a mean over polarisations (0.09 along a, 0.00 along b and 0.00 along c). That is summed over the 2 transitions within about 0.03 eV of the lowest. The first transition at that point whose mean Kane energy is 1 eV or more lies 1.11 eV higher.", "Some polarisation reaches 1 per μm at 3.42 eV, and at 3.59 eV all of them do, a spread of 0.16 eV. By axis, it is first reached at 3.42 eV along a, 3.59 eV along b and 3.58 eV along c.", "Up to 10 eV, the mean ε₂, smoothed by 0.1 eV, has peaks of 0.54 at 3.8 eV, 1.1 at 5.3 eV and 4.9 at 9.3 eV.", "The shift exceeds the gap that it corrects, so the strength of the absorption near the edge is uncertain. Where that absorption is strong, the index is uncertain too, even at long wavelengths. In a magnet one shift for all transitions is crude, and those within an ion's own shell, which colour many such crystals, are missing. With Np, spin–orbit coupling could lower the edge by anything from almost nothing to about 1.2 eV, and no value from this spectrum is corrected for that. If p, d or f levels of Np form a band edge, spin–orbit coupling mixes them, which can brighten a weak or forbidden transition, though not one that parity forbids, and can shrink the spread between polarisations. r²SCAN+rVV10 misplaces the f levels of Np, so the transitions from or to them are unreliable.", "The remaining notes are on the crystal's structure and ground state.", "The crystal's relaxation began in space group Cmmm with 10 atoms in the primitive cell, and didn't keep that symmetry.", "The magnetic order is undecided, since the lowest states are too close to rank with confidence.", "The gap depends on the order: in r²SCAN+rVV10 and on the same k-points, another state, with opposed spins and no net moment, has a gap that is 0.08 eV wider."]}, "run_times": {"this_property": ["HSE06 single point with band energies, 2 runs (20 atoms, 16 k-points, bands at 3 k-points, spin-polarised): 11 to 22 min each on 32 vCPUs (Intel Xeon).", "PBEsol+U single point, 2 runs (20 atoms, 4 k-points, spin-polarised): 47 s to 2.8 min each on 4 vCPUs (Intel Xeon).", "PBEsol+U search for the lowest filling of the orbitals (20 atoms, 4 k-points, spin-polarised, light settings): 1.9 min on 4 vCPUs (Intel Xeon).", "r²SCAN+rVV10 single point with independent-particle optics, with its SCF unconverged (20 atoms, 60 k-points, 170 empty bands, spin-polarised): 4.9 min on 16 vCPUs (Intel Xeon).", "r²SCAN+rVV10 single point with independent-particle optics (20 atoms, 60 k-points, 170 empty bands, k·p interpolation between the k-points, spin-polarised): 23 min on 32 vCPUs (Intel Xeon).", "r²SCAN+rVV10 single point with independent-particle optics (20 atoms, 60 k-points, 1 k-point for the optics, 89 empty bands, spin-polarised): 11 min on 16 vCPUs (Intel Xeon).", "Together these used 35 vCPU-hours."]}}